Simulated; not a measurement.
{"formula": "Ag3SbSe4", "space_group": "I-42m", "property": "Seebeck coefficient against doping and temperature", "of": {"carriers": "electrons"}, "method": {"name": "Boltzmann equation at a constant relaxation time, on HSE06's bands with spin–orbit coupling, as our own script fitted them to its levels and r²SCAN's", "program": "The DFT code and BoltzTraP2 26.3.1", "known_error": "In our tests on five undoped semimetals at 300 K, it had the wrong sign in two, and missed the measured coefficients by 8 to 79 μV/K, while it gave another, Fe₂VAl, a false gap of about 1 eV. In later tests with the DFT code on ScAs and WSi₂, whose bands overlap by over 1 eV, it had the right signs, and missed their small coefficients by up to 7 μV/K. In our tests on 16 doped crystals with gaps under 1 eV in r²SCAN, it missed 66 measured coefficients by 20 μV/K in the median, and nine in ten by under 70."}, "notes": ["BoltzTraP2 interpolated the bands from 185 k-points that symmetry leaves distinct, and misses further points near the edges by about 2 meV.", "The undoped values hang on the gap, and the coefficient above all on the assumption that electrons and holes have the same relaxation time. At 300 K they hold only for a perfect crystal, since a real one's defects can outnumber so few carriers.", "Each mass is that of one parabolic band with as many electrons and the same conductivity or Seebeck coefficient. Those are of the electrons alone, and count the undoped crystal's own among them.", "The values without an axis are for grains of all orientations side by side.", "While one sign of carrier conducts, the coefficient depends on how the relaxation time changes with energy, and not on its length. The second set of values has scattering in proportion to the density of states, which in doped crystals missed measurements by more, nearly always falling short, and sometimes had the wrong sign.", "Doping only moves the Fermi level in the static crystal's bands, which is crude at 10²¹ per cm³. Phonon drag and polarons are left out, and whether the crystal can be so doped or so heated isn't calculated.", "The remaining notes are on the crystal's structure and ground state.", "r²SCAN+rVV10 puts Cu's and Ag's filled d levels too high, so such a compound's gap is typically 0.6 to 1.1 eV too narrow, and can close."], "caution": "Some of these results are doubtful; see the notes after them.", "values": {"net_doping_per_cm3": [1e+18, 1e+19, 1e+20, 1e+21], "seebeck_coefficient_microvolt_per_K": {"300 K": [-182, -63, -40, null], "600 K": [-274, -124, -79, null], "900 K": [-208, -187, -120, null]}, "seebeck_coefficient_with_scattering_by_density_of_states_microvolt_per_K": {"300 K": [-122, -18, 53, null], "600 K": [-202, -51, 43, null], "900 K": [-204, -92, 25, null]}, "seebeck_coefficient_by_axis_microvolt_per_K": {"a": {"300 K": [-182, -63, -43, null], "600 K": [-274, -124, -87, null], "900 K": [-211, -191, -131, null]}, "c": {"300 K": [-181, -63, -35, null], "600 K": [-274, -124, -65, null], "900 K": [-203, -181, -97, null]}}, "conductivity_over_relaxation_time_1e18_per_ohm_m_s": {"300 K": [0.29, 2.1, 9.9, null], "600 K": [0.24, 1.9, 9.2, null], "900 K": [0.42, 1.6, 8.1, null]}, "conductivity_over_relaxation_time_by_axis_1e18_per_ohm_m_s": {"a": {"300 K": [0.29, 2.1, 9.8, null], "600 K": [0.24, 1.9, 9.2, null], "900 K": [0.41, 1.6, 8.3, null]}, "c": {"300 K": [0.3, 2.2, 10, null], "600 K": [0.25, 1.9, 9.0, null], "900 K": [0.42, 1.6, 7.6, null]}}, "undoped_seebeck_coefficient_microvolt_per_K": {"300 K": -590, "600 K": -274, "900 K": -166}, "undoped_seebeck_coefficient_with_scattering_by_density_of_states_microvolt_per_K": {"300 K": -738, "600 K": -353, "900 K": -227}, "undoped_seebeck_coefficient_by_axis_microvolt_per_K": {"a": {"300 K": -594, "600 K": -276, "900 K": -169}, "c": {"300 K": -583, "600 K": -271, "900 K": -161}}, "undoped_conductivity_over_relaxation_time_1e18_per_ohm_m_s": {"300 K": 0.00019, "600 K": 0.044, "900 K": 0.34}, "undoped_conductivity_over_relaxation_time_by_axis_1e18_per_ohm_m_s": {"a": {"300 K": 0.00019, "600 K": 0.044, "900 K": 0.33}, "c": {"300 K": 0.0002, "600 K": 0.046, "900 K": 0.34}}, "undoped_carriers_of_each_sign_per_cm3": {"300 K": 560000000000000.0, "600 K": 1.6e+17, "900 K": 1.6e+18}, "fermi_level_above_the_conduction_band_bottom_eV": {"300 K": [0.03, 0.16, 0.45, null], "600 K": [-0.03, 0.14, 0.41, null], "900 K": [-0.06, 0.09, 0.36, null]}, "conductivity_mass_in_electron_masses": {"300 K": [0.097, 0.13, 0.28, null], "600 K": [0.12, 0.15, 0.31, null], "900 K": [0.16, 0.18, 0.35, null]}, "seebeck_mass_in_electron_masses": {"300 K": [0.082, 0.099, 0.29, null], "600 K": [0.093, 0.11, 0.3, null], "900 K": [0.12, 0.14, 0.32, null]}, "highest_power_factor_over_relaxation_time_1e10_W_per_m_K2_s": {"300 K": 2.8, "600 K": 9.5, "900 K": 19}, "doping_at_that_power_factor_per_cm3": {"300 K": 2e+20, "600 K": 2e+20, "900 K": 3e+20}, "seebeck_coefficient_at_that_power_factor_microvolt_per_K": {"300 K": -46, "600 K": -80, "900 K": -106}, "with_a_coefficient_of_at_least_100_microvolt_per_K": {"highest_power_factor_over_relaxation_time_1e10_W_per_m_K2_s": {"300 K": 1.0, "600 K": 2.9}, "doping_at_that_power_factor_per_cm3": {"300 K": 2e+18, "600 K": 2e+19}, "seebeck_coefficient_at_that_power_factor_microvolt_per_K": {"300 K": -136, "600 K": -101}}, "gap_of_these_bands_eV": 0.45}, "structure": {"cell": {"a": 6.04, "c": 11.898}, "sites": [["Ag", "2a", 0, 0, 0], ["Ag", "4d", 0, 0.5, 0.25], ["Sb", "2b", 0, 0, 0.5], ["Se", "8i", 0.2414, 0.2414, 0.3765]], "relaxed_in": "r²SCAN+rVV10", "starting_structure": "a calculated one from the Alexandria database"}, "ground_state": {"method": "r²SCAN+rVV10", "program": "dft", "energy_above_hull_meV_per_atom": 52, "magnetic_order": "none"}, "notes_on_the_results": {"notes": ["The bands are r²SCAN's, corrected by a fit to HSE06's own levels at 59 k-points. Near the edges the fit misses a point that is left out of it by about 26 meV, on average.", "The bands have a gap of 0.45 eV, against next to no gap or overlap in r²SCAN with spin–orbit coupling. HSE06 was made self-consistent on a thin k-mesh, which can widen a narrow gap by about 0.05 eV.", "Within 0.3 eV of their bottom, the conduction bands have minima at Γ (one valley). Near the valence band's top the fit misses one of HSE06's own levels by 32 meV.", "If the real crystal has a gap, even HSE06 may leave it too narrow or closed, since the structure was relaxed without one, which can move the bonds that set it.", "The undoped crystal's own electrons and holes change the coefficient by 10 μV/K or more up to 10¹⁸ per cm³ at 900 K, and the second set's often at heavier doping and lower temperature too. Those values hang on the gap, and on giving electrons and holes the same relaxation time.", "A null Seebeck coefficient at one doping is where the Fermi level would lie over 0.5 eV beyond the gap, which wasn't calculated.", "The highest power factor is sought among the dopings of 10¹⁷ to 10²¹ per cm³ that give the coefficient the carriers' own sign, and leave the Fermi level within 0.5 eV of the gap. At 300, 600 and 900 K it is still rising at one of those limits. At 300 and 600 K its coefficient is under 100 μV/K in size, so the carriers' own conduction of heat would leave a poor thermoelectric."]}, "run_times": {"this_property": ["r²SCAN single point, 2 runs (8 atoms): 9 s (75 k-points) and 23 s (432 k-points) on 4 vCPUs (AMD EPYC).", "r²SCAN single point with band energies, 2 runs (8 atoms, 200 k-points): 16 s (bands at 20 k-points) and 41 s (bands at 112 k-points) on 4 vCPUs (AMD EPYC).", "r²SCAN single point with band energies (8 atoms, 200 k-points, bands at 301 k-points): 26 s on 16 vCPUs (AMD EPYC).", "r²SCAN+SOC single point with band energies, 7 runs (8 atoms, 245 k-points): from 20 s (bands at 5 k-points) to 50 s (bands at 86 k-points) on 16 vCPUs (AMD EPYC), summing to 3.7 min.", "Gaussian-process model of a hybrid's correction to the bands, 5 runs: 2 to 3 s each on 4 vCPUs (AMD EPYC), summing to 11 s.", "HSE06+SOC single point with band energies, 4 runs (8 atoms, 16 k-points, light settings): from 3.5 min (bands at 12 k-points) to 4.3 min (bands at 18 k-points) on 16 vCPUs (AMD EPYC), summing to 16 min.", "BoltzTraP2, band interpolation and Boltzmann transport (8 atoms, 10 bands, 185 irreducible k-points): 12 s on 4 vCPUs (AMD EPYC).", "BoltzTraP2, band interpolation and search for valleys (8 atoms, 10 bands, 185 irreducible k-points): 11 s on 4 vCPUs (AMD EPYC).", "Together these used 5.5 vCPU-hours."]}}